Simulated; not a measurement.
{"formula": "CaZn2(OH)6·2H2O", "space_group": "P2_1/c", "property": "infrared spectrum", "method": {"name": "r²SCAN, from the harmonic vibrations at Γ and the Born charges", "program": "dft", "known_error": "In our tests of r²SCAN on 200 measured infrared and Raman lines of 41 crystals, half of the frequencies were within 1.6% and nine in ten within 7%, soft ones worst, but no intensity was compared with a measurement."}, "notes": ["By symmetry, the optical modes are 30Ag + 30Bg, seen in Raman spectra alone; and 32Au + 31Bu, seen in infrared spectra alone.", "Only a few kinds of bond are examined in naming a mode's motion, so it may also stretch others.", "The lines are at their harmonic, transverse frequencies. Stability away from Γ wasn't calculated. Intensities are areas, averaged over directions and for a mole of the formula as it's written. A relative one has the largest as 100, and is null where symmetry forbids the line. Brackets give the direction of the field that is absorbed. Only the main shares of the kinetic energy are given.", "Harmonic stretches of bonds to H lie several per cent above the real ones.", "The remaining notes are on the crystal's structure and ground state.", "The gap in r²SCAN is typically 20 to 30% too narrow, by our tests."], "caution": "Some of these results are doubtful; see the notes after them.", "structure": {"cell": {"a": 6.357, "b": 10.862, "c": 5.749, "beta": 103.16}, "sites": [["Ca", "2a", 0, 0, 0], ["Zn", "4e", 0.4646, 0.1673, 0.8384], ["O", "4e", 0.0356, 0.6568, 0.2262], ["O", "4e", 0.1589, 0.1288, 0.7637], ["O", "4e", 0.3446, 0.542, 0.7463], ["O", "4e", 0.4649, 0.6786, 0.3066], ["H", "4e", 0.0331, 0.2398, 0.2732], ["H", "4e", 0.101, 0.1218, 0.5921], ["H", "4e", 0.1927, 0.6697, 0.2417], ["H", "4e", 0.3344, 0.5547, 0.9093], ["H", "4e", 0.4646, 0.1034, 0.2353]], "relaxed_in": "r²SCAN", "starting_structure": "a calculated one from the Materials Project"}, "values": {"infrared_active_lines": 63, "strongest_line_cm-1": 3160, "its_intensity_km_per_mol": 4203, "total_intensity_km_per_mol": 18521, "highest_polar_longitudinal_frequency_cm-1": 3787, "lines": [{"frequency_cm-1": 35, "symmetry": "Ag", "relative_intensity": null, "raman_active": true, "kinetic_energy": "Zn 58%, O 39%"}, {"frequency_cm-1": 70, "symmetry": "Au (∥ b)", "relative_intensity": 0, "raman_active": false, "kinetic_energy": "O 43%, Zn 30%, Ca 23%"}, {"frequency_cm-1": 81, "symmetry": "Ag", "relative_intensity": null, "raman_active": true, "kinetic_energy": "Zn 55%, O 41%"}, {"frequency_cm-1": 86, "symmetry": "Bu (⊥ b)", "relative_intensity": 0, "raman_active": false, "kinetic_energy": "O 36%, Zn 33%, Ca 28%"}, {"frequency_cm-1": 86, "symmetry": "Au (∥ b)", "relative_intensity": 0, "raman_active": false, "kinetic_energy": "O 52%, Ca 27%, Zn 18%"}, {"frequency_cm-1": 93, "symmetry": "Au (∥ b)", "relative_intensity": 0, "raman_active": false, "kinetic_energy": "O 38%, Zn 37%, Ca 22%"}, {"frequency_cm-1": 94, "symmetry": "Ag", "relative_intensity": null, "raman_active": true, "kinetic_energy": "O 59%, Zn 37%"}, {"frequency_cm-1": 100, "symmetry": "Bg", "relative_intensity": null, "raman_active": true, "kinetic_energy": "Zn 57%, O 39%"}, {"frequency_cm-1": 104, "symmetry": "Bg", "relative_intensity": null, "raman_active": true, "kinetic_energy": "Zn 75%, O 24%"}, {"frequency_cm-1": 111, "symmetry": "Bu (⊥ b)", "relative_intensity": 0, "raman_active": false, "kinetic_energy": "O 45%, Zn 42%"}, {"frequency_cm-1": 112, "symmetry": "Ag", "relative_intensity": null, "raman_active": true, "kinetic_energy": "O 52%, Zn 45%"}, {"frequency_cm-1": 116, "symmetry": "Bg", "relative_intensity": null, "raman_active": true, "kinetic_energy": "Zn 50%, O 47%"}, {"frequency_cm-1": 122, "symmetry": "Au (∥ b)", "relative_intensity": 0, "raman_active": false, "kinetic_energy": "O 46%, Zn 31%, Ca 19%"}, {"frequency_cm-1": 138, "symmetry": "Au (∥ b)", "relative_intensity": 0, "raman_active": false, "kinetic_energy": "O 54%, Zn 31%"}, {"frequency_cm-1": 145, "symmetry": "Bu (⊥ b)", "relative_intensity": 0, "raman_active": false, "kinetic_energy": "O 51%, Zn 31%"}, {"frequency_cm-1": 152, "symmetry": "Ag", "relative_intensity": null, "raman_active": true, "kinetic_energy": "O 74%, Zn 20%", "motion": "shifts OH groups"}, {"frequency_cm-1": 154, "symmetry": "Au (∥ b)", "relative_intensity": 0, "raman_active": false, "kinetic_energy": "O 64%, Ca 22%"}, {"frequency_cm-1": 159, "symmetry": "Bu (⊥ b)", "relative_intensity": 0, "raman_active": false, "kinetic_energy": "Ca 46%, O 33%, Zn 18%"}, {"frequency_cm-1": 166, "symmetry": "Bu (⊥ b)", "relative_intensity": 0, "raman_active": false, "kinetic_energy": "O 57%, Ca 37%"}, {"frequency_cm-1": 167, "symmetry": "Bg", "relative_intensity": null, "raman_active": true, "kinetic_energy": "O 80%", "motion": "shifts H₂O groups"}, {"frequency_cm-1": 174, "symmetry": "Bg", "relative_intensity": null, "raman_active": true, "kinetic_energy": "O 60%, Zn 33%"}, {"frequency_cm-1": 186, "symmetry": "Au (∥ b)", "relative_intensity": 1, "raman_active": false, "kinetic_energy": "O 45%, Ca 34%, Zn 18%"}, {"frequency_cm-1": 190, "symmetry": "Bu (⊥ b)", "relative_intensity": 1, "raman_active": false, "kinetic_energy": "O 60%, Zn 25%", "motion": "shifts OH groups"}, {"frequency_cm-1": 202, "symmetry": "Ag", "relative_intensity": null, "raman_active": true, "kinetic_energy": "O 77%, Zn 19%"}, {"frequency_cm-1": 202, "symmetry": "Bg", "relative_intensity": null, "raman_active": true, "kinetic_energy": "O 87%", "motion": "shifts OH groups"}, {"frequency_cm-1": 210, "symmetry": "Au (∥ b)", "relative_intensity": 2, "raman_active": false, "kinetic_energy": "O 64%, Zn 17%"}, {"frequency_cm-1": 210, "symmetry": "Bu (⊥ b)", "relative_intensity": 0, "raman_active": false, "kinetic_energy": "O 72%"}, {"frequency_cm-1": 234, "symmetry": "Ag", "relative_intensity": null, "raman_active": true, "kinetic_energy": "O 88%"}, {"frequency_cm-1": 235, "symmetry": "Bg", "relative_intensity": null, "raman_active": true, "kinetic_energy": "O 93%"}, {"frequency_cm-1": 252, "symmetry": "Bu (⊥ b)", "relative_intensity": 5, "raman_active": false, "kinetic_energy": "O 76%, Ca 19%"}, {"frequency_cm-1": 253, "symmetry": "Au (∥ b)", "relative_intensity": 8, "raman_active": false, "kinetic_energy": "O 74%, Ca 19%"}, {"frequency_cm-1": 269, "symmetry": "Ag", "relative_intensity": null, "raman_active": true, "kinetic_energy": "O 90%", "motion": "shifts OH groups"}, {"frequency_cm-1": 270, "symmetry": "Bg", "relative_intensity": null, "raman_active": true, "kinetic_energy": "O 88%", "motion": "shifts OH groups"}, {"frequency_cm-1": 288, "symmetry": "Bu (⊥ b)", "relative_intensity": 9, "raman_active": false, "kinetic_energy": "O 59%, Ca 33%"}, {"frequency_cm-1": 289, "symmetry": "Au (∥ b)", "relative_intensity": 2, "raman_active": false, "kinetic_energy": "O 46%, Ca 36%"}, {"frequency_cm-1": 300, "symmetry": "Bg", "relative_intensity": null, "raman_active": true, "kinetic_energy": "O 91%", "motion": "shifts OH groups"}, {"frequency_cm-1": 302, "symmetry": "Ag", "relative_intensity": null, "raman_active": true, "kinetic_energy": "O 88%", "motion": "shifts OH groups"}, {"frequency_cm-1": 303, "symmetry": "Au (∥ b)", "relative_intensity": 0, "raman_active": false, "kinetic_energy": "O 90%", "motion": "shifts OH groups"}, {"frequency_cm-1": 307, "symmetry": "Bu (⊥ b)", "relative_intensity": 3, "raman_active": false, "kinetic_energy": "O 88%", "motion": "shifts OH groups"}, {"frequency_cm-1": 322, "symmetry": "Ag", "relative_intensity": null, "raman_active": true, "kinetic_energy": "O 91%", "motion": "shifts OH groups"}, {"frequency_cm-1": 337, "symmetry": "Bu (⊥ b)", "relative_intensity": 0, "raman_active": false, "kinetic_energy": "O 60%, Ca 25%", "motion": "shifts OH groups"}, {"frequency_cm-1": 339, "symmetry": "Bg", "relative_intensity": null, "raman_active": true, "kinetic_energy": "O 90%", "motion": "shifts OH groups"}, {"frequency_cm-1": 343, "symmetry": "Bg", "relative_intensity": null, "raman_active": true, "kinetic_energy": "O 92%", "motion": "shifts OH groups"}, {"frequency_cm-1": 345, "symmetry": "Ag", "relative_intensity": null, "raman_active": true, "kinetic_energy": "O 89%"}, {"frequency_cm-1": 347, "symmetry": "Au (∥ b)", "relative_intensity": 0, "raman_active": false, "kinetic_energy": "O 58%, Ca 23%, H 17%"}, {"frequency_cm-1": 349, "symmetry": "Bu (⊥ b)", "relative_intensity": 2, "raman_active": false, "kinetic_energy": "O 75%", "motion": "shifts OH groups"}, {"frequency_cm-1": 364, "symmetry": "Ag", "relative_intensity": null, "raman_active": true, "kinetic_energy": "O 82%", "motion": "shifts OH groups"}, {"frequency_cm-1": 371, "symmetry": "Au (∥ b)", "relative_intensity": 0, "raman_active": false, "kinetic_energy": "O 69%, Ca 23%"}, {"frequency_cm-1": 390, "symmetry": "Bu (⊥ b)", "relative_intensity": 4, "raman_active": false, "kinetic_energy": "O 64%, Ca 22%"}, {"frequency_cm-1": 394, "symmetry": "Au (∥ b)", "relative_intensity": 3, "raman_active": false, "kinetic_energy": "O 62%, Zn 18%", "motion": "shifts OH groups"}, {"frequency_cm-1": 406, "symmetry": "Bg", "relative_intensity": null, "raman_active": true, "kinetic_energy": "O 77%, Zn 19%", "motion": "shifts OH groups"}, {"frequency_cm-1": 425, "symmetry": "Au (∥ b)", "relative_intensity": 4, "raman_active": false, "kinetic_energy": "O 44%, H 44%"}, {"frequency_cm-1": 428, "symmetry": "Bu (⊥ b)", "relative_intensity": 10, "raman_active": false, "kinetic_energy": "H 52%, O 35%"}, {"frequency_cm-1": 434, "symmetry": "Au (∥ b)", "relative_intensity": 0, "raman_active": false, "kinetic_energy": "O 70%, Zn 16%", "motion": "shifts OH groups"}, {"frequency_cm-1": 447, "symmetry": "Ag", "relative_intensity": null, "raman_active": true, "kinetic_energy": "O 79%, Zn 16%", "motion": "shifts OH groups"}, {"frequency_cm-1": 447, "symmetry": "Bg", "relative_intensity": null, "raman_active": true, "kinetic_energy": "O 76%, Zn 17%", "motion": "shifts OH groups"}, {"frequency_cm-1": 457, "symmetry": "Bu (⊥ b)", "relative_intensity": 3, "raman_active": false, "kinetic_energy": "O 62%, H 22%", "motion": "shifts OH groups"}, {"frequency_cm-1": 463, "symmetry": "Bu (⊥ b)", "relative_intensity": 1, "raman_active": false, "kinetic_energy": "O 83%", "motion": "shifts OH groups"}, {"frequency_cm-1": 464, "symmetry": "Ag", "relative_intensity": null, "raman_active": true, "kinetic_energy": "O 82%", "motion": "shifts OH groups"}, {"frequency_cm-1": 465, "symmetry": "Au (∥ b)", "relative_intensity": 0, "raman_active": false, "kinetic_energy": "O 74%", "motion": "shifts OH groups"}, {"frequency_cm-1": 467, "symmetry": "Bg", "relative_intensity": null, "raman_active": true, "kinetic_energy": "O 79%, Zn 15%", "motion": "shifts OH groups"}, {"frequency_cm-1": 491, "symmetry": "Bu (⊥ b)", "relative_intensity": 3, "raman_active": false, "kinetic_energy": "O 84%", "motion": "shifts OH groups"}, {"frequency_cm-1": 494, "symmetry": "Ag", "relative_intensity": null, "raman_active": true, "kinetic_energy": "O 86%", "motion": "shifts OH groups"}, {"frequency_cm-1": 505, "symmetry": "Bg", "relative_intensity": null, "raman_active": true, "kinetic_energy": "O 89%", "motion": "shifts OH groups"}, {"frequency_cm-1": 516, "symmetry": "Au (∥ b)", "relative_intensity": 0, "raman_active": false, "kinetic_energy": "O 93%", "motion": "shifts OH groups"}, {"frequency_cm-1": 575, "symmetry": "Ag", "relative_intensity": null, "raman_active": true, "kinetic_energy": "H 89%", "motion": "turns OH groups"}, {"frequency_cm-1": 577, "symmetry": "Bg", "relative_intensity": null, "raman_active": true, "kinetic_energy": "H 84%", "motion": "turns OH groups"}, {"frequency_cm-1": 640, "symmetry": "Au (∥ b)", "relative_intensity": 7, "raman_active": false, "kinetic_energy": "H 95%", "motion": "turns OH groups"}, {"frequency_cm-1": 655, "symmetry": "Bg", "relative_intensity": null, "raman_active": true, "kinetic_energy": "H 95%", "motion": "turns OH groups"}, {"frequency_cm-1": 744, "symmetry": "Ag", "relative_intensity": null, "raman_active": true, "kinetic_energy": "H 94%", "motion": "turns OH groups"}, {"frequency_cm-1": 756, "symmetry": "Bu (⊥ b)", "relative_intensity": 0, "raman_active": false, "kinetic_energy": "H 94%", "motion": "turns OH groups"}, {"frequency_cm-1": 768, "symmetry": "Bu (⊥ b)", "relative_intensity": 10, "raman_active": false, "kinetic_energy": "H 92%", "motion": "turns OH groups"}, {"frequency_cm-1": 768, "symmetry": "Ag", "relative_intensity": null, "raman_active": true, "kinetic_energy": "H 96%", "motion": "turns H₂O groups"}, {"frequency_cm-1": 777, "symmetry": "Au (∥ b)", "relative_intensity": 1, "raman_active": false, "kinetic_energy": "H 92%", "motion": "turns OH groups"}, {"frequency_cm-1": 781, "symmetry": "Bg", "relative_intensity": null, "raman_active": true, "kinetic_energy": "H 93%", "motion": "turns OH groups"}, {"frequency_cm-1": 788, "symmetry": "Au (∥ b)", "relative_intensity": 0, "raman_active": false, "kinetic_energy": "H 95%", "motion": "turns H₂O groups"}, {"frequency_cm-1": 795, "symmetry": "Bu (⊥ b)", "relative_intensity": 1, "raman_active": false, "kinetic_energy": "H 94%", "motion": "turns OH groups"}, {"frequency_cm-1": 799, "symmetry": "Bg", "relative_intensity": null, "raman_active": true, "kinetic_energy": "H 95%"}, {"frequency_cm-1": 809, "symmetry": "Ag", "relative_intensity": null, "raman_active": true, "kinetic_energy": "H 95%", "motion": "turns OH groups"}, {"frequency_cm-1": 883, "symmetry": "Ag", "relative_intensity": null, "raman_active": true, "kinetic_energy": "H 95%", "motion": "turns H₂O groups"}, {"frequency_cm-1": 885, "symmetry": "Bu (⊥ b)", "relative_intensity": 11, "raman_active": false, "kinetic_energy": "H 95%", "motion": "turns H₂O groups"}, {"frequency_cm-1": 900, "symmetry": "Bg", "relative_intensity": null, "raman_active": true, "kinetic_energy": "H 96%", "motion": "turns H₂O groups"}, {"frequency_cm-1": 903, "symmetry": "Au (∥ b)", "relative_intensity": 1, "raman_active": false, "kinetic_energy": "H 95%", "motion": "turns H₂O groups"}, {"frequency_cm-1": 916, "symmetry": "Bu (⊥ b)", "relative_intensity": 6, "raman_active": false, "kinetic_energy": "H 95%", "motion": "turns OH groups"}, {"frequency_cm-1": 926, "symmetry": "Ag", "relative_intensity": null, "raman_active": true, "kinetic_energy": "H 94%", "motion": "turns OH groups"}, {"frequency_cm-1": 957, "symmetry": "Au (∥ b)", "relative_intensity": 2, "raman_active": false, "kinetic_energy": "H 94%", "motion": "turns OH groups"}, {"frequency_cm-1": 962, "symmetry": "Bg", "relative_intensity": null, "raman_active": true, "kinetic_energy": "H 94%", "motion": "turns OH groups"}, {"frequency_cm-1": 966, "symmetry": "Ag", "relative_intensity": null, "raman_active": true, "kinetic_energy": "H 95%", "motion": "turns OH groups"}, {"frequency_cm-1": 971, "symmetry": "Bu (⊥ b)", "relative_intensity": 3, "raman_active": false, "kinetic_energy": "H 95%", "motion": "turns OH groups"}, {"frequency_cm-1": 1012, "symmetry": "Bg", "relative_intensity": null, "raman_active": true, "kinetic_energy": "H 96%", "motion": "turns OH groups"}, {"frequency_cm-1": 1015, "symmetry": "Au (∥ b)", "relative_intensity": 0, "raman_active": false, "kinetic_energy": "H 96%", "motion": "turns OH groups"}, {"frequency_cm-1": 1055, "symmetry": "Ag", "relative_intensity": null, "raman_active": true, "kinetic_energy": "H 97%", "motion": "turns OH groups"}, {"frequency_cm-1": 1065, "symmetry": "Bu (⊥ b)", "relative_intensity": 2, "raman_active": false, "kinetic_energy": "H 97%", "motion": "turns OH groups"}, {"frequency_cm-1": 1127, "symmetry": "Au (∥ b)", "relative_intensity": 5, "raman_active": false, "kinetic_energy": "H 96%", "motion": "turns OH groups"}, {"frequency_cm-1": 1128, "symmetry": "Bg", "relative_intensity": null, "raman_active": true, "kinetic_energy": "H 96%", "motion": "turns OH groups"}, {"frequency_cm-1": 1133, "symmetry": "Ag", "relative_intensity": null, "raman_active": true, "kinetic_energy": "H 96%", "motion": "turns OH groups"}, {"frequency_cm-1": 1135, "symmetry": "Au (∥ b)", "relative_intensity": 0, "raman_active": false, "kinetic_energy": "H 97%", "motion": "turns H₂O groups"}, {"frequency_cm-1": 1141, "symmetry": "Bu (⊥ b)", "relative_intensity": 3, "raman_active": false, "kinetic_energy": "H 96%", "motion": "turns OH groups"}, {"frequency_cm-1": 1147, "symmetry": "Bg", "relative_intensity": null, "raman_active": true, "kinetic_energy": "H 97%", "motion": "turns H₂O groups"}, {"frequency_cm-1": 1658, "symmetry": "Bg", "relative_intensity": null, "raman_active": true, "kinetic_energy": "H 95%", "motion": "bends H₂O groups"}, {"frequency_cm-1": 1659, "symmetry": "Au (∥ b)", "relative_intensity": 2, "raman_active": false, "kinetic_energy": "H 95%", "motion": "bends H₂O groups"}, {"frequency_cm-1": 1666, "symmetry": "Bu (⊥ b)", "relative_intensity": 0, "raman_active": false, "kinetic_energy": "H 95%", "motion": "bends H₂O groups"}, {"frequency_cm-1": 1667, "symmetry": "Ag", "relative_intensity": null, "raman_active": true, "kinetic_energy": "H 95%", "motion": "bends H₂O groups"}, {"frequency_cm-1": 2962, "symmetry": "Ag", "relative_intensity": null, "raman_active": true, "kinetic_energy": "H 93%", "motion": "stretches O–H"}, {"frequency_cm-1": 2972, "symmetry": "Bu (⊥ b)", "relative_intensity": 36, "raman_active": false, "kinetic_energy": "H 93%", "motion": "stretches O–H"}, {"frequency_cm-1": 2994, "symmetry": "Au (∥ b)", "relative_intensity": 81, "raman_active": false, "kinetic_energy": "H 93%", "motion": "stretches O–H"}, {"frequency_cm-1": 3054, "symmetry": "Bg", "relative_intensity": null, "raman_active": true, "kinetic_energy": "H 93%", "motion": "stretches O–H"}, {"frequency_cm-1": 3151, "symmetry": "Au (∥ b)", "relative_intensity": 0, "raman_active": false, "kinetic_energy": "H 94%", "motion": "stretches O–H"}, {"frequency_cm-1": 3154, "symmetry": "Bg", "relative_intensity": null, "raman_active": true, "kinetic_energy": "H 94%", "motion": "stretches O–H"}, {"frequency_cm-1": 3160, "symmetry": "Bu (⊥ b)", "relative_intensity": 100, "raman_active": false, "kinetic_energy": "H 94%", "motion": "stretches O–H"}, {"frequency_cm-1": 3166, "symmetry": "Ag", "relative_intensity": null, "raman_active": true, "kinetic_energy": "H 94%", "motion": "stretches O–H"}, {"frequency_cm-1": 3271, "symmetry": "Au (∥ b)", "relative_intensity": 57, "raman_active": false, "kinetic_energy": "H 94%", "motion": "stretches O–H"}, {"frequency_cm-1": 3277, "symmetry": "Ag", "relative_intensity": null, "raman_active": true, "kinetic_energy": "H 94%", "motion": "stretches O–H"}, {"frequency_cm-1": 3285, "symmetry": "Bg", "relative_intensity": null, "raman_active": true, "kinetic_energy": "H 94%", "motion": "stretches O–H"}, {"frequency_cm-1": 3320, "symmetry": "Bu (⊥ b)", "relative_intensity": 4, "raman_active": false, "kinetic_energy": "H 94%", "motion": "stretches O–H"}, {"frequency_cm-1": 3558, "symmetry": "Ag", "relative_intensity": null, "raman_active": true, "kinetic_energy": "H 94%", "motion": "stretches O–H"}, {"frequency_cm-1": 3558, "symmetry": "Bg", "relative_intensity": null, "raman_active": true, "kinetic_energy": "H 94%", "motion": "stretches O–H"}, {"frequency_cm-1": 3562, "symmetry": "Bu (⊥ b)", "relative_intensity": 35, "raman_active": false, "kinetic_energy": "H 94%", "motion": "stretches O–H"}, {"frequency_cm-1": 3563, "symmetry": "Au (∥ b)", "relative_intensity": 0, "raman_active": false, "kinetic_energy": "H 94%", "motion": "stretches O–H"}, {"frequency_cm-1": 3781, "symmetry": "Ag", "relative_intensity": null, "raman_active": true, "kinetic_energy": "H 94%", "motion": "stretches O–H"}, {"frequency_cm-1": 3781, "symmetry": "Bg", "relative_intensity": null, "raman_active": true, "kinetic_energy": "H 94%", "motion": "stretches O–H"}, {"frequency_cm-1": 3783, "symmetry": "Bu (⊥ b)", "relative_intensity": 5, "raman_active": false, "kinetic_energy": "H 94%", "motion": "stretches O–H"}, {"frequency_cm-1": 3784, "symmetry": "Au (∥ b)", "relative_intensity": 0, "raman_active": false, "kinetic_energy": "H 94%", "motion": "stretches O–H"}]}, "ground_state": {"method": "r²SCAN", "program": "dft", "energy_above_hull_meV_per_atom": 0, "magnetic_order": "none"}, "notes_on_the_results": {"notes": ["The second strongest line, at 2994 cm⁻¹, is 81% as strong as the strongest, so a small error could make them change places.", "The Born charges, as means over directions and each element's atoms, are 2.32 for Ca, 1.91 for Zn, −1.45 for O and 0.55 for H. A line's dipole needn't follow from the mean Born charges, since their principal values run from −1.76 to −1.03 for O and from 0.20 to 1.54 for H.", "The remaining notes are on the crystal's structure and ground state.", "Learned potentials relaxed some other structures of this formula and put them higher, and DFT didn't calculate them, so one may still be lower."]}, "run_times": {"this_property": ["r²SCAN DFPT Γ-point phonons, permittivity and Born charges with their ground state (42 atoms, 36 k-points, further k-points of its own for the field's response): 3.0 min on 16 vCPUs (Intel Xeon)."]}}